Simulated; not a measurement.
{"formula": "CrO(OH)", "space_group": "Pmn2_1", "property": "phonon spectrum", "method": {"name": "harmonic phonons by finite displacements in r²SCAN+U", "program": "The DFT code for the forces and phonopy 4.13 for the interpolation, with our own scripts for the force constants and sums", "known_error": "In our tests of r²SCAN on magnetic insulators, mostly with a U, the highest optical frequency at Γ, without any longitudinal shift, was typically 1% from the measured one and at worst 35% (17 crystals), and the entropy, which lacks the spins' part, up to 22% too low (4)."}, "notes": ["The force constants are from frozen waves at 12 distinct wavevectors, on a superlattice that is at least 9 Å across.", "Its magnetic state has less symmetry than its space group, as has any distortion that comes with it, which can split modes, and where it makes two kinds of one named point, the softer is listed.", "The LO–TO splitting is from Born charges and ε∞ found by perturbation theory with PBEsol+U, on the crystal as relaxed in PBEsol+U, with a U of 2.8 eV on Cr, so the longitudinal modes and the highest frequency are less sure than the rest.", "The optical frequencies at Γ are without the shift of the longitudinal modes.", "On a superlattice under 10 Å across the displacements may be off by 5% or more, since it has few of the long waves on which they rest.", "The sums over the modes are given whether or not the crystal survives to each temperature, and leave out anharmonicity, thermal expansion and the spins' part.", "An instability between the calculated wavevectors could be missed, as could a weak one to a uniform strain.", "The Debye temperature is that of a Debye spectrum with the same mean frequency, and can lie far from the usual one, which rests on the sound waves.", "The dispersion's lines are in the reciprocal axes of the conventional cell, and run from Γ up to the wave that doubles the primitive cell. A point with * is interpolated, which is least sure for the lowest branches, and can make a real mode imaginary. At ζ = 0 the longitudinal modes have their shift for that direction. On a superlattice under 10 Å across, a low mode with * can be off by half or more, as one was in our test of HfVGe. The moments make some equivalent directions unlike. Each line is only one of those, and its indices don't say which.", "Wavevectors q are in the reciprocal axes of the conventional cell.", "The remaining notes are on the crystal's structure and ground state.", "In our tests on oxides, the gap in r²SCAN with a U missed measured ones by 0.5 eV on average, and was about as often too wide as too narrow.", "r²SCAN+U can choose the wrong magnetic order, or give one to a crystal that really has none."], "values": {"has_imaginary_modes": false, "highest_frequency_cm-1": 2682, "optical_frequencies_at_gamma_cm-1": [223, 270, 328, 361, 397, 431, 437, 468, 495, 502, 518, 547, 566, 594, 677, 1144, 1171, 1324, 1359, 2417, 2439], "highest_longitudinal_frequency_at_gamma_cm-1": 2682, "frequencies_at_zone_boundary_cm-1": {"q = (0, 0, 1/2)": [150, 150, 187, 187, 263, 263, 396, 396, 439, 439, 486, 486, 507, 507, 567, 567, 685, 685, 1157, 1157, 1342, 1342, 2461, 2461], "q = (0, 1/2, 0)": [157, 170, 207, 209, 247, 289, 345, 381, 428, 439, 487, 501, 513, 522, 567, 606, 614, 714, 1145, 1162, 1342, 1353, 2513, 2547], "q = (0, 1/2, 1/2)": [172, 172, 191, 191, 312, 312, 353, 353, 426, 426, 499, 499, 518, 518, 584, 584, 649, 649, 1154, 1154, 1336, 1336, 2536, 2536], "q = (1/2, 1/2, 0)": [215, 219, 240, 244, 327, 328, 371, 373, 452, 456, 491, 496, 516, 517, 547, 555, 591, 603, 1213, 1214, 1331, 1331, 2423, 2423], "q = (1/2, 1/2, 1/2)": [238, 238, 270, 270, 315, 315, 363, 363, 426, 426, 499, 499, 525, 525, 538, 538, 620, 620, 1217, 1217, 1329, 1329, 2434, 2434], "q = (1/2, 0, 0)": [242, 242, 262, 264, 331, 332, 372, 372, 464, 464, 480, 482, 497, 502, 539, 552, 621, 629, 1208, 1208, 1331, 1331, 2424, 2425], "q = (1/2, 0, 1/2)": [247, 247, 269, 269, 312, 312, 388, 388, 460, 460, 498, 498, 507, 507, 551, 551, 600, 600, 1204, 1204, 1330, 1330, 2439, 2439]}, "dispersion_cm-1": {"(ζ, 0, 0)": {"ζ = 0": [0, 0, 0, 223, 270, 328, 361, 397, 431, 447, 468, 495, 502, 547, 565, 594, 639, 677, 1144, 1186, 1324, 1359, 2417, 2439], "ζ = 1/8*": [64, 79, 125, 251, 272, 324, 360, 384, 444, 453, 467, 485, 516, 539, 555, 591, 636, 670, 1152, 1192, 1324, 1356, 2420, 2432], "ζ = 1/4*": [129, 155, 226, 281, 294, 325, 362, 365, 458, 461, 466, 479, 521, 529, 534, 582, 629, 653, 1172, 1206, 1324, 1348, 2421, 2425], "ζ = 3/8*": [190, 219, 273, 280, 311, 340, 360, 369, 461, 465, 470, 481, 506, 510, 538, 565, 623, 636, 1193, 1213, 1326, 1338, 2418, 2428], "ζ = 1/2": [242, 242, 262, 264, 331, 332, 372, 372, 464, 464, 480, 482, 497, 502, 539, 552, 621, 629, 1208, 1208, 1331, 1331, 2424, 2425]}, "(0, ζ, 0)": {"ζ = 0": [0, 0, 0, 223, 270, 328, 361, 425, 431, 438, 468, 502, 518, 547, 554, 594, 612, 713, 1144, 1171, 1342, 1359, 2417, 2682], "ζ = 1/8*": [43, 56, 75, 220, 273, 323, 354, 424, 428, 441, 467, 498, 522, 536, 562, 597, 612, 713, 1144, 1170, 1342, 1358, 2425, 2669], "ζ = 1/4*": [86, 113, 146, 209, 272, 310, 346, 415, 424, 444, 471, 493, 525, 528, 567, 602, 611, 713, 1144, 1167, 1342, 1356, 2447, 2633], "ζ = 3/8*": [127, 164, 191, 207, 252, 298, 346, 393, 425, 443, 481, 495, 520, 524, 567, 606, 612, 714, 1145, 1163, 1342, 1354, 2481, 2585], "ζ = 1/2": [157, 170, 207, 209, 247, 289, 345, 381, 428, 439, 487, 501, 513, 522, 567, 606, 614, 714, 1145, 1162, 1342, 1353, 2513, 2547]}, "(0, 0, ζ)": {"ζ = 0": [0, 0, 0, 223, 277, 327, 377, 397, 431, 437, 485, 495, 502, 518, 566, 572, 677, 681, 1144, 1171, 1324, 1364, 2439, 2504], "ζ = 1/8*": [40, 51, 79, 218, 270, 324, 379, 398, 432, 438, 485, 494, 502, 517, 566, 571, 678, 682, 1145, 1170, 1326, 1362, 2439, 2500], "ζ = 1/4*": [79, 100, 151, 203, 251, 315, 384, 400, 434, 439, 485, 491, 503, 514, 565, 570, 680, 684, 1148, 1167, 1329, 1357, 2443, 2489], "ζ = 3/8*": [116, 146, 180, 210, 227, 295, 390, 400, 437, 439, 485, 488, 504, 510, 565, 569, 683, 685, 1152, 1163, 1335, 1350, 2450, 2475], "ζ = 1/2": [150, 150, 187, 187, 263, 263, 396, 396, 439, 439, 486, 486, 507, 507, 567, 567, 685, 685, 1157, 1157, 1342, 1342, 2461, 2461]}}, "density_of_states": {"bin_width_cm-1": 200, "percent_of_modes": [6, 27, 34, 8, 0, 6, 11, 0, 0, 0, 0, 0, 8, 0]}, "mean_frequency_cm-1": 727, "mean_frequency_by_element_cm-1": {"Cr": 317, "O": 501, "H": 1588}, "debye_temperature_of_the_mean_frequency_K": 1394, "widest_gap_cm-1": 1053, "branch_groups": [{"branches": 18, "range_cm-1": [0, 714], "kinetic_energy_percent": {"O": 65, "Cr": 33}}, {"branches": 2, "range_cm-1": [1144, 1217], "kinetic_energy_percent": {"H": 95}}, {"branches": 2, "range_cm-1": [1324, 1364], "kinetic_energy_percent": {"H": 97}}, {"branches": 2, "range_cm-1": [2417, 2682], "kinetic_energy_percent": {"H": 92}}], "zero_point_energy_meV_per_atom": 135.2, "vibrational_free_energy_meV_per_atom": {"50 K": 135, "100 K": 135, "200 K": 131, "298 K": 123, "600 K": 72, "1000 K": -43}, "vibrational_entropy_J_per_K_mol_atoms": {"50 K": 0.2, "100 K": 1.3, "200 K": 5.6, "298 K": 10.3, "600 K": 22.0, "1000 K": 32.6}, "isochoric_heat_capacity_J_per_K_mol_atoms": {"50 K": 0.6, "100 K": 3.3, "200 K": 9.6, "298 K": 13.7, "600 K": 19.3, "1000 K": 22.1}, "isochoric_specific_heat_at_298_K_J_per_g_K": 0.646, "mean_on_site_force_constant_N_per_m": {"Cr": 371, "O": 304, "H": 172}, "rms_displacement_along_one_axis_at_298_K_Å": {"Cr": 0.053, "O": 0.064, "H": 0.12}, "rms_displacement_along_one_axis_at_0_K_Å": {"Cr": 0.035, "O": 0.05, "H": 0.113}, "rms_displacement_by_axis_at_298_K_Å": {"Cr": {"a": 0.053, "b": 0.054, "c": 0.052}, "O": {"a": 0.065, "b": 0.064, "c": 0.063}, "H": {"a": 0.131, "b": 0.114, "c": 0.114}}}, "structure": {"cell": {"a": 2.957, "b": 4.338, "c": 4.88}, "sites": [["Cr", "2a", 0, 0.2344, 0], ["O", "2a", 0, 0.4886, 0.3544], ["O", "2a", 0, 1.0114, 0.65], ["H", "2a", 0, 0.2982, 0.4809]], "relaxed_in": "r²SCAN+U (U = 1 eV on Cr)", "starting_structure": "a measured one from the Crystallography Open Database"}, "ground_state": {"method": "r²SCAN+U", "program": "dft", "energy_above_hull_meV_per_atom": 0, "magnetic_order": "antiferromagnetic"}, "notes_on_the_results": {"notes": ["The zone's boundary is listed only where a wave doubles the cell. The softest mode there has 66% of its kinetic energy on Cr and 32% on O, and moves the atoms mostly along a.", "The forces are those of its calculated antiferromagnetic order at 0 K."]}, "run_times": {"this_property": ["r²SCAN+U single point (16 atoms, 128 k-points, spin-polarised): 37 s on 4 vCPUs (AMD EPYC).", "r²SCAN+U single point, 156 runs (spin-polarised): from 11 s (16 atoms, 128 k-points) to 36 s (32 atoms, 64 k-points) on 16 vCPUs (AMD EPYC), summing to 61 min.", "PBEsol+U single point (16 atoms, 72 k-points, spin-polarised): 11 s on 4 vCPUs (AMD EPYC).", "PBEsol+U single point (16 atoms, 336 k-points, spin-polarised): 11 s on 16 vCPUs (AMD EPYC).", "PBEsol+U relaxation (16 atoms, 72 k-points, spin-polarised, 7 steps): 11 s on 16 vCPUs (AMD EPYC).", "PBEsol+U single point with band energies, 4 runs (16 atoms, 336 k-points, spin-polarised): from 10 s (bands at 17 k-points) to 19 s (bands at 161 k-points) on 16 vCPUs (AMD EPYC), summing to 54 s.", "PBEsol+U DFPT permittivity and Born charges with their ground state (16 atoms, 120 k-points, further k-points of its own for the field's response, spin-polarised): 20 s on 16 vCPUs (AMD EPYC).", "phonopy, phonon spectrum and thermal properties from given force constants (8 atoms): 3 s on 4 vCPUs (AMD EPYC).", "phonopy, phonon density of states from given force constants (8 atoms): 3 s on 4 vCPUs (AMD EPYC).", "phonopy, phonon dispersion from given force constants (8 atoms): 2 s on 4 vCPUs (AMD EPYC).", "Together these used 17 vCPU-hours."]}}